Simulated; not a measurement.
{"step": "SiCl2CH3* → SiClCH3* + Cl*", "face": "PtSi(011)", "about": "Part of a network of reactions for the thermal atomic layer deposition of PtSi on itself. The slab was cut from the crystal at rev-vdW-DF2's lattice (a = 5.657, b = 3.626, c = 5.967 Å), and is 8.2 Å thick, with its lowest 50% of atoms held and Si outermost. In rev-vdW-DF2 it had the lowest surface energy of 37 endings of 9 low-index faces that aren't polar, each in its smallest cell, at chemical potentials midway between those of the film's equilibria with its two neighbouring solids. In rev-vdW-DF2's tests of this slab with Cl, CO and an adatom, a finer k-mesh than the energies' moved an energy of adsorption by up to 0.02 eV (1.4%), and more held layers by 0.11 eV (9.7%), where the percentages are of those energies' mean size.", "method": "Plane-wave PAW DFT in our DFT code. rev-vdW-DF2 made the structures and vibrations, from starts that learned potentials proposed, and r²SCAN+rVV10, optB88-vdW and RPBE are single points on those structures. optB88-vdW is close kin to rev-vdW-DF2, so their agreement shows little, and RPBE has no dispersion, so it binds large fragments too weakly. A star marks what is adsorbed. Each fragment is alone in its cell on a clean face, where a film that grows is crowded and rough. Energies are electronic, with no zero-point energy unless they say so. The slab is Pt48Si48, with its lowest 48 atoms held, in a cell of 1.58 nm² by 25 Å, with a dipole correction. Its k-mesh is 2×2 shifted for structures and 2×2 shifted for energies, which are extrapolated from a Gaussian smearing of 0.2 eV. Each energy had a search for lower electronic states. rev-vdW-DF2's also tested for a magnet, and the other methods have spin only where it found one. Wavenumbers are with the slab held still, so by the reduced mass the stretch of a bond to one of its atoms is too low, by up to about half where that atom is much the lighter. Reactants and products are each at their lowest found, and apart, from runs that aren't among those timed here. Atoms count as bonded within 1.22 times the sum of their covalent radii plus 0.1 Å, and hollows of different stacking aren't told apart.", "search": "The learned potential PET-MAD began 18 scans and 40 guesses with the bonds half made, and refined the lowest, which it also tried at 24 other places. Another learned potential climbed from 32 copies of the lowest tops. DFT tried 3 of the lowest paths, and a lower one may exist. Moves between sites and conformers are taken to be faster than the step. One calculator jumped between all these structures, which is the likely cause of any warning on its trajectory's energy.", "known_errors": ["Against 15 barriers of small molecules on Ru, Rh, Ir and NiAl, derived from measurements (three are those of functionals that match molecular beams, one of them RPBE), the mean absolute error was 0.41 eV (46% of the mean size) in rev-vdW-DF2, 0.50 (55%) in r²SCAN+rVV10, 0.35 (39%) in optB88-vdW and 0.16 (18%) in RPBE. On average rev-vdW-DF2 put the 7 from the gas 0.56 eV (77%) too low, the 5 splittings on the surface 0.29 eV (31%) too low and the 3 recombinations 0.28 eV (22%) too high. In rev-vdW-DF2, 29 differences between them of over 0.2 eV (0.87 on average) were 58% off, and 86% had the right sign. So rev-vdW-DF2 missed our pass mark (0.2 eV and 25%, with differences under 50% off and 85% right in sign). RPBE met it. Trends between faces are barely tested. No measured case had a halogen, a precursor or a large ligand, or was on Mo or a silicide.", "A random 162 steps were searched again on PET-MAD alone, about three times as hard and from another seed. In rev-vdW-DF2 its top was over 0.1 eV lower (about 14% of a typical barrier) in 24, and that much higher in 11. Only 10 of the lower ones were converged saddles that lead to the products, and those were at most 0.5 eV lower.", "As a test of the program alone, VASP made r²SCAN+rVV10 single points on the same structures for 1099 steps of smaller fragments without spin. Its barriers differed from our DFT code's by a mean 0.004 eV (0.6% of their mean size), and by at most 0.03."], "outcome": "The top is a saddle that was converged on DFT's forces, with a negative curvature along its mode. DFT relaxations from its two sides gave the structures before and after it. Those could stop at 0.05 eV/Å, so either may be a shelf and no true minimum.", "top_above_the_reactants_eV": {"rev-vdW-DF2": 0.41, "r²SCAN+rVV10": 0.5, "optB88-vdW": 0.46, "RPBE": 0.73, "range": "0.32 eV, 61% of their mean size (0.09 eV without RPBE)"}, "reaction_energy_eV": {"rev-vdW-DF2": -0.22, "r²SCAN+rVV10": -0.22, "optB88-vdW": -0.17, "RPBE": -0.05, "range": "0.17 eV, 103% of their mean size (0.05 eV without RPBE)", "signs": "agree"}, "rates": {"about": "By transition-state theory, at kT/h over the highest in free energy of the top and the two sides, with no tunnelling, diffusion or count of equivalent paths. Where two fragments meet, a constant is per site, and is to be multiplied by both coverages. The adsorbate's atoms vibrate harmonically on a rigid slab, with imaginary modes and those under 50 cm⁻¹ raised to that, which understates the entropy of what is loosely bound.", "°C": [200, 300, 400], "forward": {"rev-vdW-DF2_zero_point_change_to_the_top_eV": -0.03, "rev-vdW-DF2_prefactor_over_the_top_at_300_°C_per_s": "3.6e+12", "log10_rate_constant_per_s": {"rev-vdW-DF2": [8.5, 9.2, 9.7], "r²SCAN+rVV10": [7.5, 8.4, 9.1], "optB88-vdW": [7.9, 8.7, 9.3], "RPBE": [5.0, 6.3, 7.3], "range": [3.5, 2.9, 2.4], "range_without_RPBE": [1.0, 0.8, 0.6]}}, "backward": {"rev-vdW-DF2_zero_point_change_to_the_top_eV": -0.01, "rev-vdW-DF2_prefactor_over_the_top_at_300_°C_per_s": "3.9e+12", "log10_rate_constant_per_s": {"rev-vdW-DF2": [5.9, 7.1, 7.9], "r²SCAN+rVV10": [5.1, 6.4, 7.3], "optB88-vdW": [5.9, 7.1, 7.9], "RPBE": [4.3, 5.8, 6.8], "range": [1.6, 1.3, 1.1], "range_without_RPBE": [0.8, 0.7, 0.6]}}}, "in_rev-vdW-DF2": {"apart": {"SiCl2CH3*": "Si to 1 Si", "SiClCH3*": "Si to 2 Pt and 1 Si", "Cl*": "Cl to 1 Si"}, "along_the_path": {"before": {"eV_against_the_top_on_the_structures_mesh": -0.02, "parting_Si5–Cl6_Å": 2.39, "bonded": "Si to 1 Pt; Cl to 1 Si"}, "top": {"eV_against_the_top_on_the_structures_mesh": 0.0, "parting_Si5–Cl6_Å": 2.65, "bonded": "Si to 1 Pt; Cl to 1 Si"}, "after": {"eV_against_the_top_on_the_structures_mesh": -0.59, "parting_Si5–Cl6_Å": 4.11, "bonded": "Si to 1 Pt and 1 Si; Cl to 1 Si"}}, "at_the_top": {"bonds_to_the_slab_Å": {"Si5–Pt(s)": [2.36], "Cl6–Si(s)": [2.19]}, "own_bonds_Å": {"C1–H2": 1.1, "C1–H3": 1.1, "C1–H4": 1.1, "C1–Si5": 1.87, "Si5–Cl6": 2.65, "Si5–Cl7": 2.09}, "bader_charge_e": -0.12, "bader_charges_e": {"C1": -0.74, "H2": 0.04, "H3": 0.04, "H4": 0.04, "Si5": 1.91, "Cl6": -0.69, "Cl7": -0.73}, "work_function_eV": {"clean": 5.07, "with_it": 4.9}, "d_band_centre_of_the_bonded_atoms_when_clean_eV": -3.52, "largest_move_of_a_slab_atom_Å": 0.24, "wavenumbers_cm-1": "81i 56 57 85 89 122 138 183 189 254 298 486 682 742 785 1221 1380 1386 2943 3028 3038", "structure_Å": "C1 0.00 0.00 2.45; H2 -0.14 0.86 1.78; H3 0.99 0.07 2.92; H4 -0.77 0.02 3.23; Si5 -0.07 -1.62 1.50; Cl6 -2.69 -1.75 1.84; Cl7 0.29 -3.06 2.97; Pt(s) 0.47 -2.16 -0.73; Si(s) -3.47 -1.37 -0.17"}}, "run_times": ["a search for a fragment's poses with the learned potential PET-MAD (103 atoms): 398 s on 16 vCPUs (AMD EPYC).", "a search for a step's saddles with the learned potential PET-MAD (103 atoms): 1,172 s on 16 vCPUs (Intel Xeon).", "rev-vdW-DF2 search for a saddle and its ends in our DFT code, with the learned potential PET-MAD choosing the steps (103 atoms): 1,081 s on 16 vCPUs (Intel Xeon).", "rev-vdW-DF2 relaxation of a slab in our DFT code (96 atoms): 43 s on 16 vCPUs (AMD EPYC).", "rev-vdW-DF2 single point on a slab in our DFT code, with a search for lower electronic states, 3 runs (96 to 103 atoms): 25 to 629 s each on 16 vCPUs (AMD EPYC, Intel Xeon).", "r²SCAN+rVV10 single point on a slab in our DFT code, with a search for lower electronic states, 2 runs (96 to 103 atoms): 137 to 174 s each on 16 vCPUs (AMD EPYC).", "optB88-vdW single point on a slab in our DFT code, with a search for lower electronic states, 2 runs (96 to 103 atoms): 42 to 48 s each on 16 vCPUs (AMD EPYC).", "RPBE single point on a slab in our DFT code, with a search for lower electronic states, 2 runs (96 to 103 atoms): 25 to 37 s each on 16 vCPUs (AMD EPYC).", "searches for saddles and their ends with a learned potential, and not DFT (103 atoms): 8 s on one shared H100.", "rev-vdW-DF2 force constants of an adsorbate by finite differences in our DFT code, 2 runs (103 atoms): 571 to 597 s each on 16 vCPUs (AMD EPYC)."]}